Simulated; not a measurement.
{"formula": "CsKC4N6", "space_group": "C2/c", "property": "orbital make-up of the electronic states", "method": {"name": "r²SCAN, with Löwdin's projections of the states", "program": "our DFT code", "known_error": "In our tests on 61 crystals, our DFT code and VASP agreed within 0.05 eV on a centre and 1 point on a share nine times in ten, but another choice of orbitals often changes a share by 10 to 60% of itself, and typically moves a centre by 0.1 eV, or by 0.3 for an early metal's d and 0.7 for a metal's p."}, "notes": ["Our DFT code projects the states on free atoms' orbitals, made orthogonal by Löwdin's method, and our own script averages over energy, so counts and shares are approximate.", "A shell's centre is the mean energy of the middle 80% of its filled states, over all its element's atoms, and its marks are the means around their 10% and 90% points. Its count includes its share of the bonds, so a formally empty shell has one too.", "What a shell has below the lowest energy that is counted, as in the 2s bands of N, O and F, is left out, so its count can be short.", "Energies are from the valence-band top, and states are counted down to −12 eV, or −17 for Cs 5p and K 3p. A shell may have gaps between its marks, so its centre is a mean and needn't be a level. Weight in a distant band can pull a mark far out, and the centre too.", "The shares of the highest filled and the lowest empty state are means over any states that are degenerate with them. Those within 0.3 eV can differ, since a flatter band nearby can outweigh that state.", "The empty d shell of Cs isn't projected on, so the other atoms' shares take in part of that weight.", "These states are calculated without spin–orbit coupling, which would split Cs 5p.", "The remaining notes are on the crystal's structure and ground state.", "The gap in r²SCAN is typically 20 to 30% too narrow, by our tests."], "caution": "Some of these results are doubtful; see the notes after them.", "values": {"filled_shells": {"Cs 5p": {"electrons_per_atom": 6.0, "centre_eV": -6.53, "lower_mark_eV": -6.7, "upper_mark_eV": -5.4}, "K 3p": {"electrons_per_atom": 6.0, "centre_eV": -11.7, "lower_mark_eV": -11.8, "upper_mark_eV": -11.6}, "C 2p": {"electrons_per_atom": 2.2, "centre_eV": -4.42, "lower_mark_eV": -9.7, "upper_mark_eV": -2.3}, "N 2p": {"electrons_per_atom": 3.8, "centre_eV": -3.02, "lower_mark_eV": -8.1, "upper_mark_eV": -0.3}}, "shares_within_0.3_eV_of_the_valence_band_top_percent": {"N 2p": 97, "C 2p": 2, "the rest": 2}, "shares_within_0.3_eV_of_the_conduction_band_bottom_percent": {"C 2p": 8, "N 2p": 8, "the rest": 84}, "shares_of_the_highest_filled_state_percent": {"N 2p": 97, "C 2p": 2, "the rest": 2}, "shares_of_the_lowest_empty_state_percent": {"N 2p": 6, "C 2p": 6, "the rest": 87}}, "structure": {"cell": {"a": 13.958, "b": 9.933, "c": 14.553, "beta": 117.99}, "sites": [["Cs", "8f", 0.1869, 0.0685, 0.4159], ["K", "8f", 0.0459, 0.2496, 0.6319], ["C", "8f", 0.0169, 0.4015, 0.1092], ["C", "8f", 0.1114, 0.0959, 0.1231], ["C", "8f", 0.1735, 0.3905, 0.2617], ["C", "8f", 0.2458, 0.3024, 0.8855], ["N", "8f", 0.0637, 0.0372, 0.1587], ["N", "8f", 0.0636, 0.3615, 0.4598], ["N", "8f", 0.1043, 0.4571, 0.181], ["N", "8f", 0.1534, 0.1611, 0.0736], ["N", "8f", 0.1569, 0.2642, 0.8577], ["N", "8f", 0.2419, 0.3401, 0.3366]], "relaxed_in": "r²SCAN", "starting_structure": "a calculated one from the Materials Cloud three-dimensional crystals database, as copied in the data set Massive Atomic Diversity"}, "ground_state": {"method": "r²SCAN", "program": "our DFT code", "energy_above_hull_meV_per_atom": 124, "magnetic_order": "none"}, "notes_on_the_results": {"notes": ["The highest energy at which Cs 5p holds most of the states is −6.27 eV, and the next band begins 0.50 eV above that. The highest energy at which K 3p holds most of the states is −11.62 eV, and the next band begins 0.50 eV above that.", "The rest of the states lies in shells that aren't named, such as most elements' outer s, or in no orbital, as between the atoms. At the conduction-band bottom it is so large that the named shells are a poor description. Most metals' empty p shells aren't projected on, so their neighbours' counts and shares take in part of that weight."]}, "run_times": {"this_property": ["Our DFT code, r²SCAN single point with density of states (48 atoms, 4×4×4 k-mesh, 8×8×8 k-mesh for the density of states): 4.6 min on 16 vCPUs (AMD EPYC)."]}}